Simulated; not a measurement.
{"formula": "Y8Ag2In", "space_group": "C2/m", "property": "plasma frequency and Fermi velocity", "method": {"name": "r²SCAN", "program": "The DFT code and BoltzTraP2 26.3.1", "known_error": "In our tests on 28 metals, its plasma frequencies missed the measured ones by 13% in the median and were mostly too high, most of all in the magnets Fe and FeSn, at 1.7 and 2.6 times the measured."}, "notes": ["BoltzTraP2 interpolated the bands from 1403 irreducible k-points. The sums over the Fermi surface are at 300 K, without spin–orbit coupling. The plasma frequency is Drude's, unscreened. All electrons are taken to have one mean free path λ, which isn't calculated. Correlations that make electrons heavier are left out.", "These are the figures of the magnetic order that is given, and can change much with that order."], "caution": "The crystal's structure or ground state is in some doubt; see the notes after the results.", "structure": {"cell": {"a": 17.966, "b": 5.251, "c": 7.116, "beta": 108.63}, "sites": [["Y", "4i", 0.0939, 0, 0.4662], ["Y", "4i", 0.1734, 0, 0.9788], ["Y", "4i", 0.3058, 0, 0.687], ["Y", "4i", 0.469, 0, 0.2257], ["Ag", "4i", 0.3179, 0, 0.2936], ["In", "2a", 0, 0, 0]], "relaxed_in": "r²SCAN", "starting_structure": "a calculated one from the Alexandria database"}, "values": {"plasma_frequency_eV": 1.41, "rms_fermi_velocity_1e5_m_per_s": 1.99, "resistivity_times_mean_free_path_1e-16_ohm_m2": 53.6, "lowest_plasma_frequency_eV": 1.28, "highest_plasma_frequency_eV": 1.58, "resistivity_times_mean_free_path_along_best_axis_1e-16_ohm_m2": 45.3, "resistivity_times_mean_free_path_along_worst_axis_1e-16_ohm_m2": 61.6, "spin_polarisation_of_current_percent": 27}, "ground_state": {"method": "r²SCAN", "program": "dft", "energy_above_hull_meV_per_atom": 33, "magnetic_order": "ferromagnetic", "kind_of_order_is_decided_in_this_method": false}, "notes_on_the_results": {"notes": ["The plasma frequency is 1.58 eV at 9° from a, 1.35 at 9° from the normal to the ab plane and 1.28 along b, with a root mean square of 1.41.", "The resistivity times λ is 45.3 × 10⁻¹⁶ Ω m² at 7° from the normal to the bc plane, 56.7 at 7° from c and 61.6 along b, with a harmonic mean of 53.6.", "The mean plasma frequency is 1.12 eV for the majority spin and 0.85 eV for the minority spin, which add in squares. In these sums the two spins have 0.33 and 0.22 states per eV and atom, with root-mean-square velocities of 2.04 and 1.91 × 10⁵ m/s. With one relaxation time, the current's spin polarisation is 27%, in favour of the majority spin.", "The remaining notes are on the crystal's structure and ground state.", "The crystal's relaxation moved far from the starting structure.", "The magnetic order is undecided, since the lowest states are too close to rank with confidence. DFT often gives a metal weak moments that the real one lacks, so this one's may not be real."]}, "run_times": {"this_property": ["r²SCAN single point with band energies, 8 runs (11 atoms, 360 k-points, spin-polarised): from 55 s (bands at 320 k-points) to 99 s (bands at 702 k-points) on 16 vCPUs (AMD EPYC), summing to 10 min.", "BoltzTraP2, band interpolation and Boltzmann transport, 4 runs (11 atoms, 16 bands): from 4 s (70 irreducible k-points) to 14 s (1,403 irreducible k-points) on 4 vCPUs (AMD EPYC), summing to 30 s.", "Together these used 2.8 vCPU-hours."]}}